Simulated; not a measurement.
{"formula": "Ba2ScTaO6", "space_group": "Fm-3m", "property": "pair of antisites", "of": {"defect": "Sc and Ta on each other's sites", "charge": 0}, "method": {"name": "r²SCAN supercell, relaxed in a fixed cell", "program": "dft", "known_error": "It wasn't checked against measurement; in our tests larger cells changed it by up to 0.52 eV, and may change it by more where the two atoms aren't neighbours or leave their sites."}, "notes": ["Two nearby atoms of unlike elements, from among Ba, Sc and Ta, were exchanged in a supercell of 60 atoms that repeats every 10.1 Å, and all atoms were relaxed in the fixed cell.", "Only the neutral defect was calculated, though in a crystal with a gap a charged one may cost less.", "The values leave out spin–orbit coupling.", "The remaining notes are on the crystal's structure and ground state.", "In a wide-gap oxide of Ti, V, Nb, Ta, Mo or W, the gap in r²SCAN is typically 0 to 15% below the measured edge of absorption, by our tests."], "structure": {"cell": {"a": 8.237}, "sites": [["Ba", "8c", 0.25, 0.25, 0.25], ["Sc", "4a", 0, 0, 0], ["Ta", "4b", 0.5, 0.5, 0.5], ["O", "24e", 0.2574, 0, 0]], "relaxed_in": "r²SCAN", "starting_structure": "a calculated one from the Materials Project"}, "values": {"energy_to_exchange_two_nearby_atoms_eV": 0.94}, "ground_state": {"method": "r²SCAN", "program": "dft", "energy_above_hull_meV_per_atom": 0, "magnetic_order": "none"}, "notes_on_the_results": {"notes": ["The cheapest pair is Sc–Ta (4.12 Å), whose exchange takes 0.94 eV.", "The mean distance to the atoms that were nearest to each site goes from 2.12 to 2.00 Å with Ta on Sc's site (6 O) and from 2.00 to 2.11 Å with Sc on Ta's site (6 O, which end at 2.07 to 2.23 Å).", "The crystal's gap in r²SCAN is 3.63 eV, and the swap leaves no level deep in it, and no free electrons or holes.", "A learned potential (PET-OMat) gave DFT its first guess, and found no other low minimum by pushing the atoms around this pair, leaving aside any in which it goes back. Further pairs were relaxed only with that potential, which puts Ba–Sc (3.57 Å) and Ba–Ta (3.57 Å) higher, though it can misrank them."]}, "run_times": {"this_property": ["The learned potential PET-OMat, relaxations of a supercell with an antisite pair (60 atoms, 3 defect positions): 56 s on 16 vCPUs (AMD EPYC).", "r²SCAN relaxation in a fixed cell, 2 runs (60 atoms, 8 k-points, 5 steps): 29 to 42 s each on 16 vCPUs (Intel Xeon).", "r²SCAN single point, 3 runs (60 atoms): from 42 s (8 k-points, spin-polarised) to 71 s (3×3×3 k-mesh) on 16 vCPUs (Intel Xeon), summing to 2.6 min.", "r²SCAN single point, 2 runs (10 atoms): 7 s (48 k-points) and 26 s (162 k-points) on 4 vCPUs (Intel Xeon).", "Together these used 78 vCPU-minutes.", "Its runs, timed or not, include those on the perfect crystal."]}}